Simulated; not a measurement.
{"formula": "Sc7AsS5", "space_group": "Cmcm", "property": "surface energy and work function", "of": {"face": "(0 1 0)", "terminations": ["2 Sc, with 2 S at 0.54 Å beneath it as cut", "2 Sc, with 2 Sc at 0.56 Å and As at 0.65 Å beneath it as cut"]}, "method": {"name": "r²SCAN on a slab", "program": "dft", "known_error": "In our r²SCAN tests on four faces of Fe and Ni, work functions were 0.25 to 1.0 eV too low, and Fe's mean surface energy matched measurement; other magnets' are untested."}, "notes": ["The slab was started in the crystal's magnetic order, and no other was tried at the face.", "The surface stress is rough: in our test on one face of a metal, it went from 0.8 to 1.9 N/m with the mesh and the thickness.", "The slab's two sides differ, so its energy and stress are their means, and any pair of numbers is in the order of the terminations.", "The slab is bare and stoichiometric. A learned potential (PET-OMat) chose its cut and starting positions, from which r²SCAN relaxed it, with its middle held. A reconstruction may have been missed, and no other thickness was tried."], "caution": "The crystal's structure or ground state is in some doubt; see the notes after the results.", "structure": {"cell": {"a": 3.677, "b": 12.081, "c": 21.569}, "sites": [["Sc", "4c", 0, 0.4693, 0.25], ["Sc", "8f", 0, 0.0937, 0.6166], ["Sc", "8f", 0, 0.1853, 0.1782], ["Sc", "8f", 0, 0.3609, 0.5377], ["As", "4c", 0, 0.8072, 0.25], ["S", "4a", 0, 0, 0], ["S", "8f", 0, 0.2764, 0.0725], ["S", "8f", 0, 0.4511, 0.6436]], "relaxed_in": "r²SCAN", "starting_structure": "a calculated one from the Alexandria database", "slab": {"atoms": 52, "thickness_A": 12.1, "surface_cell": {"a": 3.68, "b": 21.57, "gamma": 90.0}}}, "values": {"mean_surface_energy_J_per_m2": 1.33, "work_function_eV": [3.83, 3.8], "mean_tensile_surface_stress_averaged_over_directions_N_per_m": 0.1, "outer_atoms_move_out_from_slab_middle_A": [{"Sc": -0.28}, {"Sc": -0.16}]}, "ground_state": {"method": "r²SCAN", "program": "dft", "energy_above_hull_meV_per_atom": 9, "magnetic_order": "ferromagnetic", "kind_of_order_is_decided_in_this_method": false}, "notes_on_the_results": {"notes": ["The cut breaks 17.7 Sc–S (2.53 to 2.62 Å), 15.1 Sc–Sc (3.50 to 3.65 Å) and 5.0 Sc–As (2.69 to 3.12 Å) bonds per nm², for the two new faces together.", "Another cut of this face gives 1.34 J/m², as the mean of its two sides.", "Another cut of this face gives 1.32 J/m².", "The remaining notes are on the crystal's structure and ground state.", "The magnetic order is undecided, since a rougher run with opposed spins, which are slight within the atomic spheres, ended near or below parallel spins and wasn't followed up. DFT often gives a metal weak moments that the real one lacks, so this one's may not be real."]}, "run_times": {"this_property": ["The learned potential PET-OMat, first guess at the structure, which DFT may not use (26 atoms): 9 s on 4 vCPUs (AMD EPYC).", "The learned potential PET-OMat, screening and relaxations of candidate slabs, 4 runs: from 67 s (at most 96 atoms, 1 face) to 2.6 min (at most 96 atoms, 7 faces) on 16 vCPUs (AMD EPYC), summing to 7.4 min.", "r²SCAN relaxation in a fixed cell, 8 runs (spin-polarised, cell with vacuum): from 3.3 min (26 atoms, 60 k-points, 5 steps) to 13 min (52 atoms, 20 k-points, 10 steps) on 16 vCPUs (AMD EPYC), summing to 52 min.", "r²SCAN single point, 13 runs (spin-polarised): from 2.8 min (52 atoms, 45 k-points, cell with vacuum) to 20 min (52 atoms, 72 k-points, cell with vacuum) on 16 vCPUs (AMD EPYC), summing to 80 min.", "Together these used 37 vCPU-hours.", "These runs were for 8 cuts of its faces together."]}}